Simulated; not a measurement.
{"formula": "K2Pb(SO4)2", "space_group": "R-3m", "property": "large polarons", "method": {"name": "r²SCAN, by Fröhlich's model and Feynman's solution of it, from the band masses, the Born charges and the vibrations at Γ", "program": "dft", "known_error": "In our tests on six simple semiconductors and halides, the electrons' coupling lay within 20% of the value that follows from measurements in five (listed by Devreese, arXiv:cond-mat/0004497) and was half of it in CuCl (whose measured phonon we took from memory), and holes, edges of d or f bands and compounds of Pb, Bi or Po weren't tested."}, "notes": ["Spin–orbit coupling is left out. Where an edge is made of the levels of Pb, other than s levels, it can change that carrier's mass severalfold, and the other values change with the mass.", "Masses are in electron masses, at the polar phonons' energy from each band edge, and α is the Fröhlich coupling. The model leaves out short-range forces, which can trap a carrier whatever its α.", "Here k is in the reciprocal vectors of the cell that is given.", "The remaining notes are on the crystal's structure and ground state.", "The gap in r²SCAN is typically 20 to 30% too narrow, by our tests.", "With spin–orbit coupling a gap in r²SCAN is usually too narrow, so it needn't be nearer the real one than the gap without."], "caution": "Some of these results are doubtful; see the notes after them.", "values": {"electron_frohlich_coupling": null, "electron_polaron_binding_meV": null, "electron_polaron_mass_m_e": null, "hole_frohlich_coupling": null, "hole_polaron_binding_meV": null, "hole_polaron_mass_m_e": null, "mean_longitudinal_polar_phonon_meV": null}, "structure": {"cell": {"a": 5.495, "c": 20.831}, "sites": [["K", "6c", 0, 0, 0.2019], ["Pb", "3a", 0, 0, 0], ["S", "6c", 0, 0, 0.4022], ["O", "6c", 0, 0, 0.3315], ["O", "18h", 0.1471, 0.8529, 0.5734]], "relaxed_in": "r²SCAN", "starting_structure": "a measured one from the Crystallography Open Database"}, "ground_state": {"method": "r²SCAN", "program": "dft", "energy_above_hull_meV_per_atom": 0, "magnetic_order": "none"}, "notes_on_the_results": {"notes": ["A polar vibration is so soft that the coupling depends on small errors in the forces. The lowest polar one lies at 26 cm⁻¹, and its kinetic energy is 45% Pb and 41% O. Adding (2.5 meV)² to the square of each vibration's energy changes the coupling by more than our limit of 8%.", "ε∞ is 2.84 and ε₀ is too large to be sure of, and 1/ε∞ − 1/ε₀, as a mean over directions, is 0.315. The longitudinal polar modes that screen most lie between 7 and 144 meV. One mean stands for them only roughly. Of all this, only ε∞ counts as a value.", "Electrons, at the zone-boundary point k = (0.5, 0, 0.5): the conductivity mass is 1.1, and α uses ⟨√m⟩² = 1.1. Summed over the polar modes, α is 8.66, and with a mean phonon of 26 meV the length √(ħ/2mω) is 11.4 Å. The polaron is bound by 283 meV, and its mass is 77. The polaron's binding and mass are unsure, since so strongly coupled a carrier may well trap itself and hop, which a large polaron's model doesn't describe. None of these numbers for the electrons counts as a value, since they rest on that soft vibration.", "Holes, at a point near k = (0.29, 0.35, 1): the conductivity mass is 3.0, and α uses ⟨√m⟩² = 3.9. Summed over the polar modes, α is 15.87, and with a mean phonon of 26 meV the length √(ħ/2mω) is 6.2 Å. The polaron is bound by 770 meV, and its mass is 11000. With the band's anisotropy, the coupling is taken to add to the polaron's mass as α = 21.41 would in a round band. By direction and band, the masses run from about 1.7 to 24 or more, so one mass stands for them only roughly. The polaron's binding and mass are unsure, since so strongly coupled a carrier may well trap itself and hop, which a large polaron's model doesn't describe. None of these numbers for the holes counts as a value, since they rest on that soft vibration.", "The remaining notes are on the crystal's structure and ground state.", "Learned potentials relaxed some other structures of this formula and put them higher, and DFT didn't calculate them, so one may still be lower."]}, "run_times": {"this_property": ["r²SCAN DFPT Γ-point phonons, permittivity and Born charges with their ground state (13 atoms, 108 k-points, further k-points of its own for the field's response): 24 s on 16 vCPUs (AMD EPYC).", "r²SCAN single point with band energies, 2 runs (13 atoms, 108 k-points): 8 s (bands at 197 k-points) and 9 s (bands at 98 k-points) on 16 vCPUs (AMD EPYC).", "Together these used 11 vCPU-minutes."]}}